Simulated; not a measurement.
{"material": "PdSb₂ on 3C-SiC(110)", "family": "contacts to silicon carbide", "design": {"semiconductor": "3C-SiC", "face": "(110)", "contact": "PdSb2"}, "name": "PdSb₂ on 3C-SiC(110)", "semiconductor": "3C-SiC", "semiconductor_face": "(110)", "contact": "PdSb2", "contact_structure": "relaxed from COD 9012347", "contact_space_group": "Pa-3", "spin": "none, so any magnetic order is left out", "terminating_element": null, "segregated_element": null, "method": "Periodic cells of alternating semiconductor and contact, each with two interfaces and its own orientation of the contact, which takes the strain. The learned potential PET-MAD chose each cell's endings and arrangement. Our DFT code then relaxed all but the semiconductor's middle in r²SCAN (PAW, 480 eV). A barrier joins r²SCAN's Fermi level to the bulk's HSE06 band edges through the electrostatic potential in that middle, with spin–orbit coupling in the valence edge. It and the interface energy are means of the cell's two interfaces. The interface energy is against the bulk semiconductor and the strained contact, whose strain energy is the learned potential's, at the chemical potentials given, which are in the middle of any range that is left free, and against the pure element for any added atoms. That with no reservoir has each cell at the potentials that favour it least, of those that the two crystals allow. A relaxation has settled once its forces are under 0.12 eV/Å and the next step promises under 0.03 eV, or once they are under 0.35 eV/Å and two steps have gained under 0.03 eV.", "check_against_measurements": {"summary": "This method failed its comparison with measurements on such contacts. Against 8 published barriers of cleanly laid or reacted contacts on bare 6H-SiC, it was 0.39 eV off (root mean square), and 0.18 eV too high on average. Seven more, on oxygen-covered 3C-SiC, were 0.71 eV too low. Over all 15, the difference between two contacts was 0.51 eV off, which is worse than the 0.41 eV of predicting none, and had the right sign in only 12 of 23 pairs that differ by 0.2 eV or more. Most compounds, and interface energies, are unchecked. The calculated gaps are 0.11 to 0.14 eV under the measured ones in Hara's thesis (Kyoto University). So these values are this method's, and aren't known to be a real contact's.", "properties": {}}, "notes": ["with one cell, the barrier is that of the arrangement found, and another search could give a different one", "every interface is clean and at 0 K; the search lets the outer 3 to 4 Å of each crystal mix, which for a reactive metal can take up most or all of the contact, as that may be only 11 Å thick", "the search is short and can miss the lowest arrangement, and the barriers have no image lowering or band bending", "the k-mesh is shifted to leave out the zone's centre, so states at a band's very edge aren't sampled; a negative barrier means that the Fermi level lies in the band, and its size is rough", "VASP supplied the band edges' small steps from the k-mesh to the true extrema, and the spin–orbit shift"], "electron_barrier_eV": 0.58, "hole_barrier_eV": 1.64, "hse06_band_gap_eV": 2.22, "interface_energy_J_per_m2": 2.16, "interface_energy_with_no_reservoir_J_per_m2": 2.45, "values_are": "means over the cells", "cells_without_a_result": 0, "barrier_standard_error_eV": 0.27, "barrier_standard_error_is": "from the 0.27 eV by which such a contact's cells usually scatter", "chemical_potentials_against_the_elements_eV": {"Si": -0.36, "C": -0.36, "Pd": -0.52, "Sb": -0.26}, "cells": [{"contact_face": "(110)", "contact_strains_percent": [-5.6, -5.6], "area_angstrom2": 53.6, "formula": "C55Pd15Sb24Si56", "electron_barrier_eV": 0.58, "hole_barrier_eV": 1.64, "interface_energy_J_per_m2": 2.16, "rough_electron_barriers_at_the_semiconductors_upper_and_lower_faces_from_the_field_in_its_middle_eV": [0.69, 0.48], "k_mesh": [4, 4, 1], "largest_force_eV_per_angstrom": 0.08, "relaxation_settled": true, "thickest_mixed_layer_angstrom": 0.0, "contact_atoms": 39, "contact_atoms_over_3.6_angstrom_from_the_semiconductors": 27, "structure_from_the_learned_potential": {"lattice_angstrom": [[6.157, 0.0, 0.0], [0.0, 8.707, 0.0], [0.618, 2.243, 38.099]], "species": ["Sb", "Pd", "Pd", "Sb", "Sb", "Sb", "Sb", "Pd", "Pd", "Si", "C", "Si", "C", "Si", "C", "Si", "Si", "C", "Si", "Si", "C", "C", "Si", "C", "C", "C", "Si", "Si", "C", "C", "Si", "Si", "Si", "C", "Si", "C", "Si", "C", "Si", "C", "Si", "C", "Si", "C", "Si", "C", "Si", "C", "Si", "C", "Si", "C", "Si", "C", "Si", "C", "Si", "C", "Si", "C", "Si", "C", "Si", "C", "Si", "C", "Si", "C", "Si", "C", "Si", "C", "Si", "C", "Si", "C", "Si", "C", "Si", "C", "Si", "C", "Si", "C", "Si", "C", "Si", "C", "Si", "C", "Si", "C", "Si", "C", "Si", "C", "Si", "Si", "Si", "C", "C", "C", "Si", "C", "C", "C", "C", "Si", "Si", "Si", "Si", "C", "Si", "Si", "C", "Si", "C", "C", "C", "Si", "Pd", "Pd", "Sb", "Sb", "Pd", "Sb", "Sb", "Pd", "Pd", "Sb", "Sb", "Sb", "Sb", "Pd", "Pd", "Sb", "Sb", "Sb", "Sb", "Pd", "Pd", "Sb", "Sb", "Sb", "Sb", "Pd", "Pd", "Sb", "Sb", "Sb"], "cartesian_positions_angstrom": [[5.407, 0.594, -14.602], [1.922, 6.388, -13.989], [1.855, 0.729, -13.929], [3.917, 4.722, -13.336], [3.565, 7.863, -12.451], [1.53, 2.388, -11.733], [0.726, 6.768, -11.65], [4.543, 2.886, -11.389], [4.57, 5.662, -10.86], [2.934, 4.234, -10.054], [4.688, 1.118, -10.026], [3.147, 0.101, -10.006], [1.455, 5.405, -9.994], [0.019, 4.185, -10.033], [1.578, 1.101, -9.97], [0.054, 0.054, -9.968], [4.619, 6.544, -8.538], [3.069, 7.623, -8.524], [1.533, 6.521, -8.48], [4.624, 2.156, -8.474], [3.071, 3.258, -8.457], [0.011, 7.626, -8.463], [1.545, 2.168, -8.429], [-0.001, 3.239, -8.432], [4.62, 5.447, -6.97], [1.544, 5.447, -6.934], [3.079, -0.01, -6.935], [3.079, 4.362, -6.932], [4.611, 1.083, -6.923], [1.539, 1.075, -6.912], [0.004, 4.362, -6.925], [6.15, -0.003, -6.914], [4.618, 6.528, -5.4], [3.08, 3.271, -5.393], [4.615, 2.176, -5.385], [3.079, 7.613, -5.397], [1.54, 6.529, -5.385], [6.155, 3.268, -5.391], [1.541, 2.178, -5.381], [6.156, 7.613, -5.386], [0.0, 0.0, -3.848], [4.618, 5.442, -3.848], [0.0, 4.354, -3.848], [4.618, 1.088, -3.848], [3.079, 0.0, -3.848], [1.539, 5.442, -3.848], [3.079, 4.354, -3.848], [1.539, 1.088, -3.848], [1.539, 2.177, -2.309], [0.0, 7.619, -2.309], [1.539, 6.531, -2.309], [0.0, 3.265, -2.309], [4.618, 2.177, -2.309], [3.079, 7.619, -2.309], [4.618, 6.531, -2.309], [3.079, 3.265, -2.309], [3.079, 4.354, -0.77], [1.539, 1.088, -0.77], [3.079, 0.0, -0.77], [1.539, 5.442, -0.77], [6.157, 4.354, -0.77], [4.618, 1.088, -0.77], [6.157, 0.0, -0.77], [4.618, 5.442, -0.77], [4.618, 6.531, 0.77], [3.079, 3.265, 0.77], [4.618, 2.177, 0.77], [3.079, 7.619, 0.77], [1.539, 6.531, 0.77], [0.0, 3.265, 0.77], [1.539, 2.177, 0.77], [0.0, 7.619, 0.77], [0.0, 0.0, 2.309], [4.618, 5.442, 2.309], [0.0, 4.354, 2.309], [4.618, 1.088, 2.309], [3.079, 0.0, 2.309], [1.539, 5.442, 2.309], [3.079, 4.354, 2.309], [1.539, 1.088, 2.309], [1.539, 2.177, 3.848], [0.0, 7.619, 3.848], [1.539, 6.531, 3.848], [0.0, 3.265, 3.848], [4.618, 2.177, 3.848], [3.079, 7.619, 3.848], [4.618, 6.531, 3.848], [3.079, 3.265, 3.848], [3.077, 4.352, 5.39], [1.54, 1.086, 5.396], [3.08, 0.001, 5.393], [1.54, 5.441, 5.387], [-0.001, 4.351, 5.389], [4.618, 1.086, 5.386], [0.001, -0.001, 5.39], [4.616, 5.443, 5.39], [4.622, 6.541, 6.924], [1.545, 6.535, 6.924], [4.612, 2.171, 6.927], [6.152, 3.256, 6.924], [3.071, 3.255, 6.929], [0.009, 7.624, 6.93], [1.533, 2.169, 6.944], [3.081, 7.627, 6.943], [4.614, 5.428, 8.448], [1.542, 5.429, 8.455], [4.614, 1.083, 8.467], [3.097, 4.341, 8.465], [0.006, 4.35, 8.459], [6.142, 0.001, 8.488], [3.068, -0.005, 8.503], [1.544, 1.086, 8.524], [4.564, 6.502, 9.975], [1.397, 6.524, 9.98], [6.042, 7.63, 10.0], [4.762, 2.169, 10.014], [2.982, 7.534, 10.018], [3.204, 3.228, 10.003], [0.071, 3.32, 9.996], [1.584, 2.274, 10.008], [5.661, 0.43, 11.602], [0.346, 4.844, 11.545], [3.406, 4.597, 11.751], [3.155, -0.029, 11.899], [1.576, 1.977, 12.336], [0.513, 7.059, 13.012], [5.366, 1.846, 13.929], [3.136, 3.258, 14.168], [2.824, 7.367, 14.226], [0.719, 4.272, 14.276], [5.154, 7.355, 15.406], [2.231, 1.015, 15.307], [3.677, 4.096, 16.627], [6.03, 5.247, 16.708], [6.044, 0.869, 16.514], [2.205, 6.489, 16.703], [3.732, 0.878, 17.796], [0.687, 3.026, 17.795], [5.311, 6.204, 19.104], [2.954, 7.439, 19.137], [2.954, 3.07, 19.078], [0.581, -0.071, 19.106], [5.3, 3.023, 20.183], [2.208, 5.244, 20.408], [3.75, 8.296, 21.657], [6.041, 0.911, 21.535], [6.016, 5.149, 21.541], [2.321, 2.013, 21.643], [3.737, 4.891, 22.882], [0.504, 7.392, 22.886]]}, "structure_relaxed_in_r2scan": {"lattice_angstrom": [[6.157, 0.0, 0.0], [0.0, 8.707, 0.0], [0.624, 2.194, 38.116]], "species": ["Sb", "Pd", "Pd", "Sb", "Sb", "Sb", "Sb", "Pd", "Pd", "Si", "C", "Si", "C", "Si", "C", "Si", "Si", "C", "Si", "Si", "C", "C", "Si", "C", "C", "C", "Si", "Si", "C", "C", "Si", "Si", "Si", "C", "Si", "C", "Si", "C", "Si", "C", "Si", "C", "Si", "C", "Si", "C", "Si", "C", "Si", "C", "Si", "C", "Si", "C", "Si", "C", "Si", "C", "Si", "C", "Si", "C", "Si", "C", "Si", "C", "Si", "C", "Si", "C", "Si", "C", "Si", "C", "Si", "C", "Si", "C", "Si", "C", "Si", "C", "Si", "C", "Si", "C", "Si", "C", "Si", "C", "Si", "C", "Si", "C", "Si", "C", "Si", "Si", "Si", "C", "C", "C", "Si", "C", "C", "C", "C", "Si", "Si", "Si", "Si", "C", "Si", "Si", "C", "Si", "C", "C", "C", "Si", "Pd", "Pd", "Sb", "Sb", "Pd", "Sb", "Sb", "Pd", "Pd", "Sb", "Sb", "Sb", "Sb", "Pd", "Pd", "Sb", "Sb", "Sb", "Sb", "Pd", "Pd", "Sb", "Sb", "Sb", "Sb", "Pd", "Pd", "Sb", "Sb", "Sb"], "cartesian_positions_angstrom": [[5.478, 0.704, -14.762], [1.97, 6.422, -14.002], [1.9, 0.751, -13.962], [3.981, 4.793, -13.311], [3.543, 7.906, -12.449], [1.606, 2.332, -11.789], [0.738, 6.753, -11.676], [4.432, 2.906, -11.361], [4.578, 5.681, -10.82], [2.97, 4.262, -10.013], [4.674, 1.098, -10.019], [3.134, 0.076, -9.99], [1.452, 5.383, -10.007], [0.019, 4.144, -10.068], [1.587, 1.101, -9.969], [0.063, 0.05, -9.982], [4.616, 6.544, -8.525], [3.059, 7.612, -8.504], [1.524, 6.515, -8.481], [4.628, 2.151, -8.482], [3.071, 3.257, -8.444], [0.01, 7.626, -8.463], [1.543, 2.168, -8.436], [-0.001, 3.24, -8.44], [4.62, 5.446, -6.96], [1.54, 5.444, -6.93], [3.073, -0.01, -6.933], [3.08, 4.363, -6.922], [4.609, 1.08, -6.923], [1.537, 1.081, -6.912], [0.001, 4.359, -6.93], [6.151, -0.004, -6.92], [4.618, 6.527, -5.4], [3.08, 3.269, -5.388], [4.615, 2.174, -5.389], [3.078, 7.613, -5.393], [1.538, 6.528, -5.388], [6.154, 3.268, -5.39], [1.539, 2.18, -5.383], [6.156, 7.615, -5.386], [0.0, 0.0, -3.848], [4.618, 5.442, -3.848], [0.0, 4.354, -3.848], [4.618, 1.088, -3.848], [3.079, 0.0, -3.848], [1.539, 5.442, -3.848], [3.079, 4.354, -3.848], [1.539, 1.088, -3.848], [1.539, 2.177, -2.309], [0.0, 7.619, -2.309], [1.539, 6.531, -2.309], [0.0, 3.265, -2.309], [4.618, 2.177, -2.309], [3.079, 7.619, -2.309], [4.618, 6.531, -2.309], [3.079, 3.265, -2.309], [3.079, 4.354, -0.77], [1.539, 1.088, -0.77], [3.079, 0.0, -0.77], [1.539, 5.442, -0.77], [6.157, 4.354, -0.77], [4.618, 1.088, -0.77], [6.157, 0.0, -0.77], [4.618, 5.442, -0.77], [4.618, 6.531, 0.77], [3.079, 3.265, 0.77], [4.618, 2.177, 0.77], [3.079, 7.619, 0.77], [1.539, 6.531, 0.77], [0.0, 3.265, 0.77], [1.539, 2.177, 0.77], [0.0, 7.619, 0.77], [0.0, 0.0, 2.309], [4.618, 5.442, 2.309], [0.0, 4.354, 2.309], [4.618, 1.088, 2.309], [3.079, 0.0, 2.309], [1.539, 5.442, 2.309], [3.079, 4.354, 2.309], [1.539, 1.088, 2.309], [1.539, 2.177, 3.848], [0.0, 7.619, 3.848], [1.539, 6.531, 3.848], [0.0, 3.265, 3.848], [4.618, 2.177, 3.848], [3.079, 7.619, 3.848], [4.618, 6.531, 3.848], [3.079, 3.265, 3.848], [3.074, 4.353, 5.389], [1.537, 1.09, 5.397], [3.078, 0.002, 5.393], [1.538, 5.443, 5.388], [-0.002, 4.352, 5.39], [4.616, 1.089, 5.386], [-0.0, 0.0, 5.389], [4.616, 5.443, 5.388], [4.62, 6.542, 6.922], [1.546, 6.534, 6.928], [4.61, 2.173, 6.928], [6.147, 3.263, 6.929], [3.069, 3.259, 6.929], [0.008, 7.622, 6.928], [1.528, 2.175, 6.944], [3.08, 7.627, 6.939], [4.611, 5.437, 8.447], [1.544, 5.437, 8.459], [4.612, 1.081, 8.46], [3.098, 4.341, 8.467], [0.007, 4.363, 8.47], [6.132, -0.002, 8.484], [3.06, 0.002, 8.493], [1.535, 1.089, 8.518], [4.531, 6.53, 9.961], [1.403, 6.517, 10.01], [6.03, 7.619, 9.999], [4.77, 2.156, 10.012], [2.969, 7.562, 10.014], [3.215, 3.228, 10.012], [0.072, 3.313, 9.991], [1.582, 2.276, 10.004], [5.674, 0.41, 11.613], [0.468, 4.808, 11.578], [3.425, 4.618, 11.738], [3.151, -0.055, 11.903], [1.605, 1.986, 12.314], [0.554, 7.025, 13.014], [5.364, 1.832, 13.939], [3.145, 3.275, 14.143], [2.855, 7.327, 14.253], [0.7, 4.216, 14.268], [5.189, 7.339, 15.393], [2.287, 1.015, 15.29], [3.655, 4.071, 16.627], [6.018, 5.213, 16.67], [6.068, 0.857, 16.496], [2.2, 6.456, 16.71], [3.747, 0.868, 17.814], [0.692, 3.015, 17.788], [5.296, 6.174, 19.068], [2.951, 7.441, 19.124], [2.943, 3.061, 19.082], [0.559, -0.108, 19.092], [5.292, 3.039, 20.18], [2.17, 5.25, 20.363], [3.791, 8.263, 21.623], [6.062, 0.907, 21.458], [5.987, 5.161, 21.526], [2.364, 1.988, 21.63], [3.712, 4.95, 22.882], [0.522, 7.406, 22.856]]}}], "notes_on_the_results": {"notes": ["the search could add or remove atoms at the chemical potentials given, as if from a reservoir, and the interface energy includes what that gained; had the two crystals been their only source, with pure elements left over, the same cells would give 2.45 J/m², or less if those elements reacted in turn"]}, "run_times": ["structure search with the learned potential PET-MAD (150 atoms): 1,011 s on 16 vCPUs (AMD EPYC).", "r²SCAN relaxation in our DFT code (150 atoms): 161 s on 16 vCPUs (Intel Xeon).", "r²SCAN single point in our DFT code (150 atoms): 669 s on 16 vCPUs (Intel Xeon)."]}